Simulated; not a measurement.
{"formula": "KScS4", "space_group": "P4/nbm", "property": "orbital make-up of the electronic states", "method": {"name": "r²SCAN, with Löwdin's projections of the states", "program": "our DFT code", "known_error": "In our tests on 61 crystals, our DFT code and VASP agreed within 0.05 eV on a centre and 1 point on a share nine times in ten, but another choice of orbitals often changes a share by 10 to 60% of itself, and typically moves a centre by 0.1 eV, or by 0.3 for an early metal's d and 0.7 for a metal's p."}, "notes": ["Our DFT code projects the states on free atoms' orbitals, made orthogonal by Löwdin's method, and our own script averages over energy, so counts and shares are approximate.", "A shell's centre is the mean energy of the middle 80% of its filled states, over all its element's atoms, and its marks are the means around their 10% and 90% points. Its count includes its share of the bonds, so a formally empty shell has one too.", "Energies are from the valence-band top, and states are counted down to −17 eV. A shell may have gaps between its marks, so its centre is a mean and needn't be a level. Weight in a distant band can pull a mark far out, and the centre too.", "The shares of the highest filled and the lowest empty state are means over any states that are degenerate with them. Those within 0.3 eV can differ, since a flatter band nearby can outweigh that state.", "The rest of the states lies in shells that aren't named, such as most elements' outer s, or in no orbital, as between the atoms. Most metals' empty p shells aren't projected on, so their neighbours' counts and shares take in part of that weight.", "The d shell of Sc is wide enough to take in part of the neighbours' states, so its weight in the filled states can be too high."], "structure": {"origin_choice": 2, "cell": {"a": 5.741, "c": 7.792}, "sites": [["K", "2a", 0.25, 0.25, 0], ["Sc", "2b", 0.25, 0.25, 0.5], ["S", "8m", 0.1207, 0.8793, 0.3038]], "relaxed_in": "r²SCAN", "starting_structure": "a calculated one from the Alexandria database"}, "values": {"filled_shells": {"K 3p": {"electrons_per_atom": 6.0, "centre_eV": -14.42, "lower_mark_eV": -14.5, "upper_mark_eV": -14.3}, "Sc 3d": {"electrons_per_atom": 1.6, "centre_eV": -3.53, "lower_mark_eV": null, "upper_mark_eV": -1.4}, "S 3p": {"electrons_per_atom": 4.5, "centre_eV": -3.89, "lower_mark_eV": -7.4, "upper_mark_eV": -1.6}}, "shares_within_0.3_eV_of_the_valence_band_top_percent": {"S 3p": 85, "Sc 3d": 14, "the rest": 1}, "shares_within_0.3_eV_of_the_conduction_band_bottom_percent": {"Sc 3d": 48, "S 3p": 35, "the rest": 17}, "shares_of_the_highest_filled_state_percent": {"S 3p": 87, "Sc 3d": 13, "the rest": 1}, "shares_of_the_lowest_empty_state_percent": {"Sc 3d": 49, "S 3p": 33, "the rest": 18}}, "ground_state": {"method": "r²SCAN", "program": "our DFT code", "energy_above_hull_meV_per_atom": 51, "magnetic_order": "none"}, "notes_on_the_results": {"notes": ["Part of Sc 3d lies far down, among the s bands, which pull its lower mark down to −10.2 eV, so that isn't given as a value.", "The highest energy at which K 3p holds most of the states is −14.25 eV, and the next band begins 1.90 eV above that.", "The remaining notes are on the crystal's structure and ground state.", "At its size, the gap in r²SCAN is typically 20 to 40% too narrow, by our tests, and can be under half the real one."]}, "run_times": {"this_property": ["Our DFT code, r²SCAN single point with density of states (12 atoms, 100 k-points, 700-point k-mesh for the density of states): 9 s on 16 vCPUs (Intel Xeon)."]}}